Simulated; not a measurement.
{"formula": "PtGeSe3", "space_group": "C2/m", "property": "relaxed structure and formation energy", "method": {"name": "r²SCAN+rVV10", "program": "our DFT code", "known_error": "On crystals of molecules or chains in our tests, it missed measured formation enthalpies by 0.07 eV per atom and volumes by 3% on average. Its competing phases and elements may have used one too. Put on one zero, their energies agreed within 0.13 meV per atom in nine of ten, but about one magnetic run in fifty ended in another state."}, "notes": ["The values with spin–orbit coupling rest on a further run, with no atom moved. All the others leave it out. In our tests on six compounds, our DFT code and VASP differed by 0.01 eV per atom on average in the coupling's effect on the formation energy.", "The hull is built from a list of measured and predicted phases of these elements, in the same method. Most of those were relaxed by a learned potential and then loosely by DFT, which in a few left the potential's cell as it was.", "In our tests the cohesive energies of 22 transition metals missed by 0.4 eV per atom on average, and a compound carries its elements' errors in proportion.", "A label such as Se1 counts that element's sites, in the structure's order.", "The formation energy is relative to fcc Pt, diamond Ge and trigonal Se.", "Our list of phases has no other structure of this formula, so none was compared."], "caution": "Some of these results are doubtful; see the notes after them.", "values": {"formation_energy_eV_per_atom": -0.342, "energy_above_hull_meV_per_atom": 80, "cohesive_energy_eV_per_atom": 4.0, "band_gap_eV": 0.84, "gap_is_direct": true, "least_direct_gap_eV": 0.84, "density_g_per_cm3": 6.79, "volume_Å3_per_atom": 24.69, "magnetic_order": "none", "formation_energy_with_spin_orbit_eV_per_atom": -0.326, "band_gap_with_spin_orbit_eV": 0.79, "least_direct_gap_with_spin_orbit_eV": 0.79, "dimensions_of_bonding": 1, "is_polar": false, "nearest_neighbours_Å": {"Ge–Se": 2.37, "Pt–Se": 2.44}, "neighbours": {"Pt": "4 Se (2 at 2.44 and 2 at 2.45 Å) [PtSe₄ square, angles 83 to 97°]", "Ge": "4 Se (2 at 2.37, 1 at 2.39 and 1 at 2.40 Å) [GeSe₄ tetrahedron, angles 100 to 120°]", "Se1": "2 Ge at 2.37 Å (100° apart)", "Se2": "1 Ge at 2.40 Å and 2 Pt at 2.45 Å", "Se3": "1 Ge at 2.39 Å and 2 Pt at 2.44 Å"}, "shortest_distances_of_other_pairs_Å": {"Pt–Pt": 3.64, "Ge–Ge": 3.64, "Pt–Ge": 3.83}, "lowest_mixture_of_other_formulas": [{"formula": "GeSe2", "space_group": "I-42d", "share_of_atoms": 0.4, "formation_energy_eV_per_atom": -0.301, "structure_is_from": "the Materials Project"}, {"formula": "PtSe2", "space_group": "P-3m1", "share_of_atoms": 0.4, "formation_energy_eV_per_atom": -0.443, "structure_is_from": "the Materials Project"}, {"formula": "PtGeSe", "space_group": "Pca2_1", "share_of_atoms": 0.2, "formation_energy_eV_per_atom": -0.624, "structure_is_from": "the Materials Project"}], "energy_above_that_mixture_meV_per_atom": 80}, "structure": {"cell": {"a": 14.92, "b": 3.645, "c": 9.532, "beta": 107.72}, "sites": [["Pt", "4i", 0.1195, 0, 0.4749], ["Ge", "4i", 0.4169, 0, 0.1936], ["Se", "4i", 0.1289, 0, 0.9721], ["Se", "4i", 0.3189, 0, 0.3513], ["Se", "4i", 0.4155, 0, 0.7042]], "relaxed_in": "r²SCAN+rVV10", "before_relaxation": {"source": "a calculated one from the Open Quantum Materials Database", "space_group": "C2/m", "cell": {"a": 15.73, "b": 3.689, "c": 10.227, "beta": 104.5}, "sites": [["Pt", "4i", 0.1122, 0, 0.4544], ["Ge", "4i", 0.415, 0, 0.224], ["Se", "4i", 0.1341, 0, 0.9271], ["Se", "4i", 0.3274, 0, 0.39], ["Se", "4i", 0.4252, 0, 0.7096]]}}, "notes_on_the_results": {"notes": ["DFT reaches this structure both by itself and after a learned potential has taken the relaxation's first steps. No distortion of lower symmetry was looked for, except any that an order of spins or orbitals brings, so the crystal may be unstable against one.", "The crystal's relaxation moved far from the starting structure.", "Through its 4 Se, Pt shares edges with 2 Pt, and corners with 4 Ge. Through its 4 Se, Ge shares corners with 4 Pt and 2 Ge (Ge–Se–Ge 100°).", "The strongest bonds, judged by their lengths, form chains, and the shortest contact between those is Pt–Se at 3.52 Å.", "No moments survive from a start with parallel spins.", "The band gap is direct, at the zone-boundary point k = (0, 0, 0.5). Here k is in the reciprocal axes of the conventional cell.", "At its size, the gap in r²SCAN+rVV10 is typically 20 to 40% too narrow, by our tests, and can be under half the real one."]}, "run_times": {"relaxation_and_ground_state": ["The learned potential PET-MAD, first guess at the structure, which DFT may not use (10 atoms): 13 s on 4 vCPUs (AMD EPYC).", "Our DFT code, r²SCAN+rVV10 single point, 3 runs (10 atoms): from 6 s (60 k-points) to 23 s (60 k-points, spin-polarised) on 4 vCPUs (AMD EPYC), summing to 46 s.", "Our DFT code, r²SCAN+rVV10 relaxation, 3 runs (10 atoms): from 7 s (36 k-points, 4 steps) to 23 s (60 k-points, 12 steps) on 16 vCPUs (AMD EPYC), summing to 40 s.", "Our DFT code, r²SCAN+rVV10 relaxation (10 atoms, 24 k-points, 9 steps): 26 s on 4 vCPUs (AMD EPYC).", "Our DFT code, r²SCAN+rVV10 single point with band energies (10 atoms, 120 k-points, bands at 138 k-points): 12 s on 16 vCPUs (AMD EPYC).", "Our DFT code, r²SCAN+rVV10 single point with band energies (10 atoms, 120 k-points, bands at 5 k-points): 10 s on 4 vCPUs (AMD EPYC).", "Our DFT code, r²SCAN+rVV10+SOC single point with band energies (10 atoms, 60 k-points, bands at 10 k-points): 17 s on 16 vCPUs (AMD EPYC).", "Together these used 25 vCPU-minutes."]}}